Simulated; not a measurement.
{"formula": "RbCu2BrCl2", "space_group": "P2_1/m", "property": "relaxed structure and formation energy", "method": {"name": "r²SCAN+rVV10", "program": "dft"}, "notes": ["The hull is built from a list of measured and predicted phases of these elements, in the same method. Most of those were relaxed by a learned potential and then loosely by DFT, which in a few left the potential's cell as it was.", "In our tests the cohesive energies of 22 transition metals missed by 0.4 eV per atom on average, and a compound carries its elements' errors in proportion.", "A label such as Cl1 counts that element's sites, in the structure's order.", "The formation energy is relative to bcc Rb, fcc Cu, solid Br₂ and Cl₂ molecules.", "Our list of phases has no other structure of this formula, so none was compared.", "r²SCAN binds monovalent Cu in halides too weakly against divalent Cu and the metal, by 0.3 to 0.5 eV for each Cu atom in our tests against measurement. So it makes the real CuCl, CuBr and CuI unstable, and halides with less Cu too stable.", "r²SCAN+rVV10 puts Cu's and Ag's filled d levels too high, so such a compound's gap is typically 1 to 2 eV too narrow, and can close."], "structure": {"cell": {"a": 7.499, "b": 5.275, "c": 7.751, "beta": 109.52}, "sites": [["Rb", "2e", 0.1629, 0.25, 0.3292], ["Cu", "4f", 0.3859, 0.4978, 0.8353], ["Br", "2e", 0.689, 0.25, 0.9145], ["Cl", "2e", 0.112, 0.25, 0.7417], ["Cl", "2e", 0.6202, 0.25, 0.4096]], "relaxed_in": "r²SCAN+rVV10", "before_relaxation": {"source": "a calculated one, made by putting other elements into a structure from the Materials Project or the Crystallography Open Database and relaxing it with the learned potential PET-OMat", "space_group": "P2_1/m", "cell": {"a": 7.515, "b": 5.38, "c": 8.511, "beta": 110.62}, "sites": [["Rb", "2e", 0.1671, 0.25, 0.3585], ["Cu", "4f", 0.391, 0.5002, 0.8441], ["Br", "2e", 0.6956, 0.25, 0.9311], ["Cl", "2e", 0.1146, 0.25, 0.7374], ["Cl", "2e", 0.6119, 0.25, 0.3825]]}}, "values": {"formation_energy_eV_per_atom": -1.091, "energy_above_hull_meV_per_atom": 19, "cohesive_energy_eV_per_atom": 3.29, "band_gap_eV": 1.99, "gap_is_direct": true, "least_direct_gap_eV": 1.99, "density_g_per_cm3": 4.18, "volume_Å3_per_atom": 24.08, "magnetic_order": "none", "dimensions_of_bonding": 3, "is_polar": false, "nearest_neighbours_Å": {"Cu–Cl": 2.31, "Cu–Br": 2.51, "Rb–Cl": 3.27}, "neighbours": {"Rb": "6 Cl at 3.27 to 3.39 Å and 3 Br (2 at 3.63 and 1 at 3.92 Å)", "Cu": "2 Cl at 2.31 and 2.34 Å, 2 Br at 2.51 and 2.56 Å and 3 Cu (1 at 2.56, 1 at 2.61 and 1 at 2.66 Å) [CuCl₂Br₂ tetrahedron, angles 98 to 120°]", "Br": "4 Cu (2 at 2.51 and 2 at 2.56 Å) and 3 Rb (2 at 3.63 and 1 at 3.92 Å)", "Cl1": "2 Cu at 2.34 Å (68° apart) and 3 Rb (2 at 3.28 and 1 at 3.34 Å)", "Cl2": "2 Cu at 2.31 Å (70° apart) and 3 Rb (1 at 3.27 and 2 at 3.39 Å)"}, "shortest_distances_of_other_pairs_Å": {"Rb–Cu": 3.94}, "lowest_mixture_of_other_formulas": [{"formula": "RbCuCl3", "space_group": "I4/mcm", "share_of_atoms": 0.417, "formation_energy_eV_per_atom": -1.451, "structure_is_from": "the Materials Project"}, {"formula": "Rb2CuBr2Cl2", "space_group": "Cmce", "share_of_atoms": 0.292, "formation_energy_eV_per_atom": -1.53, "structure_is_from": "the Materials Project"}, {"formula": "Cu3Br4", "space_group": "P-43m", "share_of_atoms": 0.146, "formation_energy_eV_per_atom": -0.405, "structure_is_from": "OQMD"}, {"formula": "Cu", "share_of_atoms": 0.146}], "energy_above_that_mixture_meV_per_atom": 19}, "notes_on_the_results": {"notes": ["DFT reaches this structure both by itself and after a learned potential has taken the relaxation's first steps. No distortion of lower symmetry was looked for, except any that an order of spins or orbitals brings, so the crystal may be unstable against one.", "Through its 2 Br and 2 Cl, Cu shares edges with 3 Cu, and corners with 2 Cu (Cu–Br–Cu 93°). That count leaves out Rb.", "No moments survive from a start with parallel spins.", "The band gap is direct, at Γ."], "on_the_method": {"known_error": "On compounds with a large volume per atom in our tests, it missed measured formation enthalpies by 0.06 eV per atom and volumes by 1.7% on average. Its competing phases and elements may have used any of our builds. Put on one zero, their energies agreed within 0.13 meV per atom in nine of ten, but about one magnetic run in fifty ended in another state."}}, "run_times": {"relaxation_and_ground_state": ["The learned potential PET-MAD, first guess at the structure, which DFT may not use (12 atoms): 16 s on 4 vCPUs (AMD EPYC).", "r²SCAN+rVV10 single point, 2 runs (12 atoms, 36 k-points, spin-polarised): 40 to 43 s each on 4 vCPUs (Intel Xeon).", "r²SCAN+rVV10 single point (12 atoms, 144 k-points): 12 s on 16 vCPUs (Intel Xeon).", "r²SCAN+rVV10 relaxation, 3 runs (12 atoms): from 6 s (24 k-points, 2 steps) to 14 s (36 k-points, 6 steps) on 16 vCPUs, summing to 29 s.", "r²SCAN+rVV10 single point with band energies (12 atoms, 36 k-points, bands at 99 k-points): 7 s on 16 vCPUs (Intel Xeon).", "r²SCAN+rVV10 single point with band energies (12 atoms, 36 k-points, bands at 20 k-points): 19 s on 4 vCPUs (Intel Xeon).", "Together these used 21 vCPU-minutes."]}}